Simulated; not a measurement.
{"formula": "KRhTe2", "space_group": "P-3m1", "property": "spin–orbit splittings at the band edges", "method": {"name": "r²SCAN with spin–orbit coupling", "program": "dft", "known_error": "In our tests on 11 semiconductors with no atom heavier than tellurium, r²SCAN's split-off energies were typically 5% under the measured ones (in Carrier and Wei, arXiv:cond-mat/0403409), while its gaps are usually too narrow, and its spin splittings have had only one test against measurement (Sakano et al., arXiv:1205.3005)."}, "notes": ["The bands, and so the gap, were made self-consistent with spin–orbit coupling, with no atom moved.", "The crystal has an inversion, which with time reversal keeps every level twofold, so no band's spins are split.", "Coordinates of k are in the reciprocal axes of the conventional cell.", "The remaining notes are on the crystal's structure and ground state.", "Without spin–orbit coupling, a narrow gap in r²SCAN+rVV10 of a compound of Sb, Te, Hg or Tl can be too wide as well as too narrow.", "With spin–orbit coupling a gap in r²SCAN+rVV10 is usually too narrow, so it needn't be nearer the real one than the gap without."], "caution": "Some of these results are doubtful; see the notes after them.", "values": {"r²SCAN_gap_without_the_coupling_eV": 0.7, "r²SCAN_gap_with_the_coupling_eV": 0.37, "valence_top_at": "Γ", "conduction_bottom_at": "near k = (0.26, 0, 0.33)", "valence_spin_splitting_meV": 0, "valence_spin_splitting_coefficient_α_eV_Å": 0, "conduction_spin_splitting_meV": 0, "conduction_spin_splitting_coefficient_α_eV_Å": 0}, "structure": {"cell": {"a": 4.078, "c": 7.705}, "sites": [["K", "1a", 0, 0, 0], ["Rh", "1b", 0, 0, 0.5], ["Te", "2d", "1/3", "2/3", 0.3309]], "relaxed_in": "r²SCAN+rVV10", "starting_structure": "a calculated one from the Alexandria database"}, "ground_state": {"method": "r²SCAN+rVV10", "program": "dft", "energy_above_hull_meV_per_atom": 5, "magnetic_order": "none"}, "notes_on_the_results": {"notes": ["Without the coupling, the valence edge at Γ has three levels within 370 meV. With it, the second pair of levels there lies 279 meV lower than the first, and the third 1.14 eV lower. The closest fit to one threefold level has a split-off energy of 955 meV. That doesn't count as a value, since levels so far apart may be unrelated, and fit by chance.", "Without the coupling, the conduction edge isn't a threefold level that lies clear of the other bands, so it gets no split-off energy."]}, "run_times": {"this_property": ["r²SCAN single point, 2 runs (4 atoms): 6 s (108 k-points) and 9 s (405 k-points) on 4 vCPUs (Intel Xeon).", "r²SCAN single point with band energies, 3 runs (4 atoms, 243 k-points): from 6 s (bands at 15 k-points) to 9 s (bands at 140 k-points) on 4 vCPUs (Intel Xeon), summing to 21 s.", "r²SCAN+SOC single point with band energies (4 atoms, 196 k-points, with a search for the band edges over many further k-points): 6 s on 16 vCPUs (Intel Xeon).", "Together these used 4.0 vCPU-minutes."]}}